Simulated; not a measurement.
{"formula": "Y2Fe12P7", "space_group": "P-6", "property": "relaxed structure and formation energy", "method": {"name": "r²SCAN", "program": "dft", "known_error": "On magnetic metals in our tests, it missed measured formation enthalpies by 0.08 eV per atom and volumes by 2% on average. Its competing phases and elements may have used any of our builds. Put on one zero, their energies agreed within 0.13 meV per atom in nine of ten, but about one magnetic run in fifty ended in another state."}, "notes": ["A learned potential took the relaxation's first steps, and DFT finished it. No distortion of lower symmetry was looked for, except any that an order of spins or orbitals brings, so the crystal may be unstable against one.", "The hull is built from a list of measured and predicted phases of these elements, in the same method. Most of those were relaxed by a learned potential and then loosely by DFT, which in a few left the potential's cell as it was.", "In our tests the cohesive energies of 22 transition metals missed by 0.4 eV per atom on average, and a compound carries its elements' errors in proportion.", "The states at the Fermi level are averaged over about 0.1 eV.", "A label such as Y1 counts that element's sites, in the structure's order.", "Our list of phases has no other structure of this formula, so none was compared.", "r²SCAN puts the magnetic metals Cr, Fe and Co too low in energy beside many of their compounds, so one that has been made can seem unstable, most of all where that element is among its competing phases. In our tests, the formation energies of CoSb, Co₂P, Zr₂Co, HfCo₂, FeGe, FeSi and Cr₃Si lay about 0.1 to 0.2 eV per atom above measured ones, but those of Pt's alloys with Cr or Fe (CrPt₃, FePt, FePt₃ and Fe₃Pt) lay about as far below.", "r²SCAN can give a metal moments that are too large, or that the real one lacks, and can choose the wrong order."], "caution": "Some of these results are doubtful; see the notes after them.", "values": {"formation_energy_eV_per_atom": -0.557, "energy_above_hull_meV_per_atom": 39, "cohesive_energy_eV_per_atom": 4.74, "band_gap_eV": 0.0, "states_at_fermi_level_per_eV_per_atom": 0.43, "unenhanced_sommerfeld_coefficient_mJ_per_K2_per_mol_of_atoms": 1.01, "density_g_per_cm3": 6.67, "volume_Å3_per_atom": 12.62, "magnetic_order": "antiferromagnetic", "kind_of_order_is_decided_in_this_method": true, "net_moment_μB_per_formula_unit": 0.0, "dimensions_of_bonding": 3, "is_polar": false, "nearest_neighbours_Å": {"Fe–P": 2.19, "Y–P": 2.84}, "neighbours": {"Y1": "6 P at 2.87 Å, 12 Fe (6 at 3.04, 3 at 3.20 and 3 at 3.21 Å) and 2 Y at 3.54 Å [YP₆ trigonal prism]", "Y2": "6 P at 2.84 Å, 9 Fe (6 at 3.03 and 3 at 3.13 Å) and 2 Y at 3.54 Å [YP₆ trigonal prism]", "Fe1 and Fe3": "4 P at 2.30 to 2.39 Å, 5 Fe at 2.55 to 2.82 Å and 3 Y at 3.03 to 3.20 Å [FeP₄ tetrahedron, angles 98 to 115°]", "Fe2": "4 P (1 at 2.19, 1 at 2.22 and 2 at 2.27 Å), 7 Fe at 2.61 to 2.71 Å and 1 Y at 3.21 Å [FeP₄ tetrahedron, angles 100 to 114°]", "Fe4": "5 P (1 at 2.34, 2 at 2.50 and 2 at 2.51 Å) and 7 Fe at 2.64 to 2.82 Å", "P1": "9 Fe (3 at 2.19 and 6 at 2.50 Å) [PFe₉ tricapped trigonal prism]", "P2": "7 Fe at 2.22 to 2.51 Å and 2 Y at 2.84 Å", "P3": "7 Fe at 2.27 to 2.39 Å and 2 Y at 2.87 Å"}, "lowest_mixture_of_other_formulas": [{"formula": "Fe3P", "space_group": "I-4", "share_of_atoms": 0.667, "formation_energy_eV_per_atom": -0.264, "structure_is_from": "the Materials Project"}, {"formula": "YP", "space_group": "Fm-3m", "share_of_atoms": 0.191, "formation_energy_eV_per_atom": -1.872, "structure_is_from": "the Materials Project"}, {"formula": "FeP", "space_group": "Pnma", "share_of_atoms": 0.143, "formation_energy_eV_per_atom": -0.45, "structure_is_from": "the Materials Project"}], "energy_above_that_mixture_meV_per_atom": 39}, "structure": {"cell": {"a": 9.298, "c": 3.539}, "sites": [["Y", "1a", 0, 0, 0], ["Y", "1d", "1/3", "2/3", 0.5], ["Fe", "3j", 0.0963, 0.3822, 0], ["Fe", "3j", 0.397, 0.2251, 0], ["Fe", "3k", 0.0597, 0.7696, 0.5], ["Fe", "3k", 0.5415, 0.1157, 0.5], ["P", "1e", "2/3", "1/3", 0], ["P", "3j", 0.0743, 0.6188, 0], ["P", "3k", 0.2661, 0.0573, 0.5]], "relaxed_in": "r²SCAN", "before_relaxation": {"source": "a calculated one from the Alexandria database", "space_group": "P-6", "cell": {"a": 8.965, "c": 3.642}, "sites": [["Y", "1a", 0, 0, 0], ["Y", "1d", "1/3", "2/3", 0.5], ["Fe", "3j", 0.0929, 0.3888, 0], ["Fe", "3j", 0.3921, 0.2145, 0], ["Fe", "3k", 0.0506, 0.7652, 0.5], ["Fe", "3k", 0.5475, 0.1188, 0.5], ["P", "1e", "2/3", "1/3", 0], ["P", "3j", 0.0775, 0.6306, 0], ["P", "3k", 0.2658, 0.0441, 0.5]]}}, "notes_on_the_results": {"notes": ["Through its 6 P, each Y shares faces with 2 Y, edges with 12 Fe, and corners with 18 Fe. Through their 4 P, Fe1 and Fe3 each share edges with 3 Y and 5 Fe, and corners with 2 Y and 14 Fe (Fe–P–Fe 98 to 146°). Through its 4 P, Fe2 shares edges with 1 Y and 7 Fe, and corners with 4 Y and 12 Fe (Fe–P–Fe 102 to 146°). Through its 5 P, Fe4 shares edges with 1 Y and 11 Fe, and corners with 4 Y and 12 Fe (Fe–P–Fe 115 to 139°).", "The formation energy is relative to hcp Y (ferromagnetic in r²SCAN, unlike the real metal; the moments lower that metal by about 40 meV per Y atom), ferromagnetic bcc Fe and black P (measured enthalpies usually start from red P or else from white P, which lies higher).", "A non-collinear magnetic order, of which none was calculated, is likely to be lower.", "In its magnetic order, a distortion strains the crystal by up to 0.5% and shifts atoms by up to 0.05 Å, which is averaged out in the structure that is given."]}, "run_times": {"relaxation_and_ground_state": ["The learned potential PET-OMat, first guess at the structure, which DFT may not use (21 atoms): 11 s on 4 vCPUs (AMD EPYC).", "r²SCAN single point (21 atoms, 63 k-points, spin-polarised): 58 s on 4 vCPUs (AMD EPYC).", "r²SCAN single point, 48 runs: from 8 s (21 atoms, 275 k-points, light settings) to 11 min (42 atoms, 198 k-points, spin-polarised, light settings) on 16 vCPUs, summing to 58 min.", "r²SCAN relaxation, 9 runs: from 22 s (21 atoms, 176 k-points, 7 steps) to 9.8 min (42 atoms, 84 k-points, spin-polarised, 14 steps) on 16 vCPUs (AMD EPYC), summing to 23 min.", "r²SCAN single point (21 atoms, 275 k-points, spin-polarised, light settings): 4.4 min on 16 vCPUs (AMD EPYC).", "r²SCAN single point with band energies (42 atoms, 168 k-points, bands at 148 k-points, spin-polarised): 7.4 min on 16 vCPUs (AMD EPYC).", "Together these used 25 vCPU-hours."]}}